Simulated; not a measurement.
{"material": "amorphous SiO₂/largely crystalline HfO₂ with an oxide layer of 50% Ga and 50% Sn, at 3.6×10¹⁴ cations/cm²", "family": "thinner and thicker dipole layers between amorphous silica and largely crystalline hafnia", "design": {"dopant": "Sn", "codopant": "Ga", "share": 50, "cations": 4}, "added_cations_1e14_per_cm2": {"Ga": 1.81, "Sn": 1.81}, "method": "Learned potentials made this structure. NEP89 quenched the two films, and PET-MAD relaxed them, and then, with every mass set to 25 u, melted the middle of the stack at 5000 K, held it at 3200 K for 4.5 ps, cooled it to 1400 K in 9 ps and then to 100 K, and relaxed it. r²SCAN at 500 eV (PAW, Γ point, dipole correction) then relaxed it for up to 12 steps, towards 0.12 eV/Å. Atoms tagged 0 stayed where the potentials put them, and those tagged 2 moved as one body. The undoped stacks' and crystalline oxides' values were calculated beforehand in the DFT code, with the same PAW files. A threshold shift is the vacuum step of a blank, which is the same stack with a layer of HfO₂, less this stack's. The blank's layer has as many cations as this one. What HSE06 adds to the blank is taken from a blank with eight. No cell was tested for whether bonds still join the silica to the hafnia.", "check_against_measurements": "At this dose the method failed its check. With La, Al and Y, mean shifts from the blank were 0.165 V off, where predicting no shift gives 0.166, though the three came out in the measured order. From the stack with no layer, which wasn't the check's zero, they were 0.05 V off. The measured values were interpolated or scaled from other doses, and the other elements and quantities are unchecked at this one. No measured shift was compared for Ga. No measured shift was compared for Sn.", "limits": "There is no silicon channel, gate metal or fixed charge, and the layer was put at the interface by hand. The potentials have no explicit long-range electrostatics. PET-MAD's energies favour large dipoles more than r²SCAN's do, so it probably exaggerates differences between layers. The slab's free faces can set its gap. The melt's height is fixed by an assumed volume for each oxide, which the added thickness mostly repeats.", "note": "This is one small glass. Its step scatters from glass to glass by 0.6 to 1.2 V, depending on the layer, so only the mean of many is a prediction. A state's shares are as the DFT code divides it among the atoms, and another division would give other shares.", "zero_of_the_shifts": "The blank only adds HfO₂ to HfO₂, which should shift nothing, yet its vacuum step lies 0.21 ± 0.05 V from that of the stack with no layer, for an unknown cause. So the zero of these shifts is unsure by about that much, and those from the blank were mostly more negative than the measured ones.", "threshold_shift_of_all_cells_V": {"mean": 0.028, "standard_error": 0.079, "cells": 119, "mean_from_the_stack_with_no_layer": 0.277}, "left_out_of_the_mean_because": "the gap was under 0.2 eV", "r2SCAN": {"vacuum_step_hafnia_less_silica_eV": -1.731, "slab_gap_eV": 0.02, "highest_filled_state_shares": {"O": 0.69, "Si": 0.01, "Hf": 0.02, "Sn": 0.27, "Ga": 0.0}, "lowest_empty_state_shares": {"O": 0.91, "Si": 0.0, "Hf": 0.04, "Sn": 0.05, "Ga": 0.0}, "threshold_shift_V": 0.303, "largest_force_left_eV_per_angstrom": 0.105, "dopants": {"Ga": {"effective_coordination_number": 3.41, "oxygen_bond_angstrom": 1.812, "share_of_its_oxygens_on_Si": 0.83, "share_of_its_oxygens_on_Hf": 0.17}, "Sn": {"effective_coordination_number": 3.75, "oxygen_bond_angstrom": 2.046, "share_of_its_oxygens_on_Si": 0.12, "share_of_its_oxygens_on_Hf": 0.88}}, "Si_O_Si_bridges": 42, "oxygens_on_one_Si": 13, "O_O_bonds": 0}, "structure_from_the_learned_potentials": {"cell_angstrom": [10.5, 10.5, 28.0], "elements": "O O O O O Si Si O O O O O O O Si O O Si O O O Si Si Si Si O O Si O O O Si O Si O O O O O O O Si O O O Si O Si O O Si Si O O Si O Si O O Si Si O O O Si O Si O O Si O Si O O O O Hf Hf O Hf Hf O O O O O O O O Hf O O Hf Hf O Hf O Hf Hf O O O Hf O Hf Hf O Hf O Hf O O O O Hf O Hf Hf O Hf O Hf O Hf O O O O O O O O O O O O O O O Hf Hf Hf O O O Sn O O Ga O Ga O O O Sn", "tags": "00010000110000011110000101110100111110010010011010111110110100111001111021121221221111122221212221111121122211212212122211121112221211222121211211111111111", "positions_angstrom": [[8.595, 2.858, 5.263], [7.49, 2.323, 7.573], [4.572, 2.184, 7.857], [4.915, 6.436, 11.651], [8.938, 7.068, 8.514], [7.246, 3.088, 6.164], [4.482, 1.883, 6.268], [7.182, 4.684, 6.446], [7.685, 3.38, 11.742], [4.883, 0.175, 9.454], [0.291, 10.341, 7.927], [3.583, 8.041, 5.811], [9.866, 8.601, 6.221], [5.073, 6.066, 6.375], [10.054, 2.414, 5.865], [5.58, 3.513, 16.109], [2.394, 5.2, 11.99], [4.659, 1.794, 9.446], [3.211, 1.991, 10.243], [5.875, 2.416, 5.584], [7.478, 7.368, 6.413], [3.532, 6.531, 6.415], [8.811, 2.454, 8.495], [5.452, 7.871, 11.11], [6.568, 6.095, 6.95], [8.92, 3.719, 9.448], [0.786, 1.222, 11.351], [9.074, 2.119, 15.337], [2.935, 6.519, 7.936], [3.608, 4.945, 9.789], [10.207, 0.818, 5.527], [3.209, 9.513, 6.398], [4.77, 3.908, 11.915], [0.507, 7.68, 13.392], [9.924, 6.925, 14.32], [2.97, 0.891, 12.725], [8.969, 1.138, 9.415], [2.65, 5.409, 5.601], [6.499, 6.269, 8.57], [5.864, 2.506, 10.226], [4.184, 0.282, 6.023], [2.167, 3.931, 6.142], [1.058, 5.648, 9.747], [8.343, 9.506, 8.04], [10.048, 2.59, 7.475], [7.696, 6.761, 9.572], [9.799, 1.203, 14.155], [9.527, 10.202, 8.937], [8.186, 5.763, 10.715], [0.786, 3.398, 5.439], [3.926, 5.144, 11.375], [2.396, 0.96, 11.223], [9.824, 9.342, 10.252], [4.359, 8.175, 9.96], [0.922, 5.545, 11.372], [2.064, 4.099, 7.777], [3.721, 9.55, 9.474], [2.537, 9.993, 10.488], [1.741, 9.798, 5.803], [8.756, 4.275, 10.954], [8.673, 8.107, 7.245], [3.147, 9.31, 8.001], [0.494, 7.003, 11.92], [5.472, 9.073, 12.202], [6.273, 10.29, 12.914], [3.262, 2.797, 5.738], [2.335, 5.307, 8.847], [6.944, 7.901, 10.451], [5.804, 1.297, 12.457], [6.089, 2.885, 11.892], [10.431, 9.254, 13.178], [0.245, 10.005, 6.337], [3.983, 2.759, 22.67], [9.878, 1.635, 16.671], [8.376, 9.233, 15.636], [1.541, 2.758, 22.731], [9.603, 0.971, 18.52], [2.69, 4.507, 22.305], [9.19, 8.007, 20.717], [6.825, 10.314, 16.662], [0.102, 6.257, 21.207], [9.231, 9.762, 22.667], [4.211, 5.732, 14.27], [10.222, 2.777, 19.157], [7.617, 4.109, 18.264], [9.193, 3.702, 15.043], [7.767, 0.488, 18.202], [9.23, 2.762, 22.669], [6.789, 2.759, 22.724], [2.689, 1.007, 22.304], [6.47, 1.01, 20.906], [1.679, 4.796, 14.999], [7.936, 4.509, 22.298], [10.328, 5.318, 15.514], [1.541, 9.756, 22.73], [0.104, 2.759, 21.201], [9.193, 1.016, 20.713], [2.328, 3.55, 16.568], [4.165, 1.184, 18.555], [7.199, 6.538, 14.231], [1.98, 7.747, 14.004], [5.104, 0.87, 16.766], [2.69, 8.006, 22.307], [5.848, 10.352, 14.501], [7.672, 7.247, 15.983], [5.352, 6.26, 21.197], [6.466, 4.51, 20.907], [7.937, 8.008, 22.299], [6.485, 8.424, 17.193], [5.36, 1.932, 14.903], [3.942, 1.01, 20.719], [10.221, 4.468, 11.678], [6.79, 6.26, 22.722], [3.983, 9.762, 22.676], [4.577, 7.976, 18.271], [3.941, 8.013, 20.72], [0.801, 7.854, 18.28], [7.939, 1.01, 22.296], [1.218, 1.008, 20.915], [0.105, 9.757, 21.2], [7.891, 10.132, 12.701], [5.722, 4.526, 17.938], [2.608, 8.232, 18.536], [5.352, 2.759, 21.198], [3.511, 4.961, 17.094], [0.48, 4.258, 17.172], [6.274, 5.877, 16.499], [1.216, 4.51, 20.919], [1.543, 6.257, 22.737], [3.986, 6.26, 22.673], [0.069, 6.196, 19.131], [6.791, 9.76, 22.725], [2.543, 1.948, 17.811], [4.01, 7.838, 16.392], [9.188, 4.515, 20.714], [3.939, 4.513, 20.717], [9.231, 6.258, 22.678], [7.541, 1.524, 15.479], [1.218, 8.004, 20.918], [5.937, 5.067, 14.643], [5.352, 9.76, 21.201], [2.867, 6.597, 15.436], [0.054, 9.721, 18.866], [6.468, 8.01, 20.908], [1.062, 7.023, 16.52], [2.153, 0.593, 14.548], [6.207, 3.298, 13.655], [5.309, 6.248, 19.022], [8.986, 10.06, 14.17], [5.005, 9.833, 19.011], [10.242, 10.311, 11.662], [5.19, 2.782, 19.013], [3.317, 2.288, 15.088], [9.02, 6.128, 16.918], [9.482, 4.589, 18.534]]}, "structure_after_r2SCAN": {"cell_angstrom": [10.5, 10.5, 28.0], "elements": "O O O O O Si Si O O O O O O O Si O O Si O O O Si Si Si Si O O Si O O O Si O Si O O O O O O O Si O O O Si O Si O O Si Si O O Si O Si O O Si Si O O O Si O Si O O Si O Si O O O O Hf Hf O Hf Hf O O O O O O O O Hf O O Hf Hf O Hf O Hf Hf O O O Hf O Hf Hf O Hf O Hf O O O O Hf O Hf Hf O Hf O Hf O Hf O O O O O O O O O O O O O O O Hf Hf Hf O O O Sn O O Ga O Ga O O O Sn", "tags": "00010000110000011110000101110100111110010010011010111110110100111001111021121221221111122221212221111121122211212212122211121112221211222121211211111111111", "positions_angstrom": [[8.595, 2.858, 5.263], [7.49, 2.323, 7.573], [4.572, 2.184, 7.857], [4.938, 6.45, 11.675], [8.938, 7.068, 8.514], [7.246, 3.088, 6.164], [4.482, 1.883, 6.268], [7.182, 4.684, 6.446], [7.72, 3.398, 11.758], [4.872, 0.183, 9.474], [0.291, 10.341, 7.927], [3.583, 8.041, 5.811], [9.866, 8.601, 6.221], [5.073, 6.066, 6.375], [10.054, 2.414, 5.865], [5.806, 3.556, 16.211], [2.442, 5.16, 12.026], [4.688, 1.803, 9.438], [3.23, 2.039, 10.218], [5.875, 2.416, 5.584], [7.478, 7.368, 6.413], [3.532, 6.531, 6.415], [8.811, 2.454, 8.495], [5.482, 7.899, 11.153], [6.568, 6.095, 6.95], [8.928, 3.722, 9.453], [0.831, 1.221, 11.402], [9.397, 2.128, 15.468], [2.935, 6.519, 7.936], [3.617, 4.947, 9.797], [10.207, 0.818, 5.527], [3.209, 9.513, 6.398], [4.81, 3.912, 11.939], [0.673, 7.682, 13.492], [10.153, 6.958, 14.514], [3.06, 0.995, 12.699], [8.986, 1.137, 9.424], [2.65, 5.409, 5.601], [6.499, 6.269, 8.57], [5.886, 2.459, 10.281], [4.184, 0.282, 6.023], [2.167, 3.931, 6.142], [1.091, 5.684, 9.787], [8.343, 9.506, 8.04], [10.048, 2.59, 7.475], [7.694, 6.768, 9.567], [10.138, 1.21, 14.287], [9.527, 10.202, 8.937], [8.194, 5.777, 10.722], [0.786, 3.398, 5.439], [3.967, 5.145, 11.372], [2.436, 1.019, 11.196], [9.857, 9.28, 10.211], [4.348, 8.218, 10.051], [0.974, 5.536, 11.406], [2.064, 4.099, 7.777], [3.716, 9.557, 9.473], [2.528, 10.029, 10.502], [1.741, 9.798, 5.803], [8.781, 4.294, 10.949], [8.673, 8.107, 7.245], [3.147, 9.31, 8.001], [0.605, 6.985, 12.038], [5.574, 9.09, 12.283], [6.394, 10.302, 12.997], [3.262, 2.797, 5.738], [2.335, 5.307, 8.847], [6.949, 7.914, 10.451], [5.906, 1.34, 12.61], [6.136, 2.908, 11.923], [10.607, 9.247, 13.189], [0.245, 10.005, 6.337], [4.286, 2.8, 22.816], [10.184, 1.65, 16.808], [8.638, 9.276, 15.646], [1.844, 2.8, 22.877], [9.918, 0.994, 18.667], [2.994, 4.549, 22.451], [9.494, 8.049, 20.862], [7.147, 10.363, 16.719], [0.405, 6.298, 21.352], [9.534, 9.804, 22.812], [4.502, 5.974, 14.418], [10.513, 2.813, 19.295], [7.93, 4.114, 18.362], [9.554, 3.706, 15.171], [8.113, 0.458, 18.281], [9.534, 2.804, 22.815], [7.092, 2.801, 22.87], [2.992, 1.049, 22.45], [6.773, 1.052, 21.051], [2.016, 4.908, 15.18], [8.24, 4.551, 22.444], [10.628, 5.334, 15.677], [1.844, 9.798, 22.875], [0.407, 2.801, 21.346], [9.496, 1.057, 20.859], [2.671, 3.635, 16.758], [4.523, 1.232, 18.679], [7.481, 6.536, 14.323], [2.148, 7.796, 14.112], [5.449, 0.949, 16.894], [2.993, 8.048, 22.452], [6.041, 10.383, 14.607], [8.014, 7.269, 16.036], [5.655, 6.302, 21.342], [6.769, 4.552, 21.053], [8.24, 8.05, 22.444], [6.793, 8.461, 17.251], [5.615, 1.969, 14.974], [4.246, 1.052, 20.865], [10.248, 4.485, 11.685], [7.093, 6.302, 22.868], [4.286, 9.804, 22.822], [5.05, 8.008, 18.402], [4.244, 8.055, 20.865], [1.152, 7.886, 18.487], [8.243, 1.052, 22.442], [1.522, 1.05, 21.061], [0.408, 9.799, 21.346], [8.005, 10.171, 12.773], [6.04, 4.564, 18.051], [3.045, 8.104, 18.696], [5.656, 2.801, 21.343], [3.848, 5.044, 17.269], [0.814, 4.305, 17.334], [6.575, 5.938, 16.624], [1.52, 4.552, 21.065], [1.846, 6.299, 22.883], [4.289, 6.302, 22.819], [0.358, 6.244, 19.276], [7.094, 9.802, 22.87], [2.906, 2.023, 17.96], [4.22, 7.998, 16.589], [9.491, 4.557, 20.86], [4.242, 4.555, 20.862], [9.534, 6.3, 22.824], [7.847, 1.566, 15.526], [1.521, 8.045, 21.063], [6.164, 5.138, 14.767], [5.655, 9.802, 21.347], [3.095, 6.721, 15.548], [0.418, 9.757, 19.024], [6.771, 8.052, 21.053], [1.341, 7.128, 16.713], [2.223, 0.831, 14.494], [6.293, 3.399, 13.715], [5.685, 6.276, 19.184], [9.179, 10.124, 14.148], [5.326, 9.856, 19.174], [10.527, 10.138, 11.563], [5.51, 2.837, 19.164], [3.516, 2.304, 15.185], [9.312, 6.128, 17.044], [9.781, 4.617, 18.674]]}, "run_times": ["melt and quench of 2 cells with the learned potential PET-MAD, 64 runs (155 atoms): 1,915 to 4,981 s each on 4 vCPUs (AMD EPYC, Intel Xeon).", "r²SCAN relaxation, 128 runs (155 atoms): 108 to 999 s each on 16 vCPUs (AMD EPYC, Intel Xeon).", "HSE06 single point, 4 runs (155 atoms): 549 to 798 s each on 16 vCPUs (AMD EPYC, Intel Xeon)."]}